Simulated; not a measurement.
{"formula": "CaGe2O5", "space_group": "P-1", "property": "quasiparticle band gap", "method": {"name": "G₀W₀ from r²SCAN, without phonons or spin–orbit coupling, but for the values that name the coupling", "program": "dft", "known_error": "In our tests on 25 oxides such as SnO₂, CaO and LaAlO₃, G₀W₀ from r²SCAN missed 12 measured band gaps by 0.4 eV on average, either way, and lay 0.3 above 13 edges of absorption."}, "notes": ["For the gap with spin–orbit coupling, each band edge is moved as the coupling moves it in r²SCAN.", "Excitons absorb light below this gap: by some tens of meV in a covalent semiconductor, by up to several tenths of an eV in an oxide, and by 1 to 4 eV where molecular ions or separate groups, such as NO₂⁻ or VO₄³⁻, hold them.", "The DFT code gives the quasiparticle levels, and our own scripts extrapolate them in plane waves and k-points and interpolate them onto a denser mesh of k-points.", "Coordinates of k are in the reciprocal axes of the conventional cell."], "caution": "Some of these results are doubtful; see the notes after them.", "structure": {"cell": {"a": 5.423, "b": 5.535, "c": 6.882, "alpha": 105.18, "beta": 101.94, "gamma": 106.74}, "sites": [["Ca", "2i", 0.3388, 0.6808, 0.2307], ["Ge", "1a", 0, 0, 0], ["Ge", "1b", 0, 0, 0.5], ["Ge", "2i", 0.3113, 0.6807, 0.742], ["O", "2i", 0.068, 0.9298, 0.2459], ["O", "2i", 0.0786, 0.685, 0.8848], ["O", "2i", 0.2597, 0.3571, 0.5811], ["O", "2i", 0.3, 0.8868, 0.5889], ["O", "2i", 0.3778, 0.2345, 0.0655]], "relaxed_in": "r²SCAN", "starting_structure": "a measured one from the Crystallography Open Database"}, "values": {"band_gap_eV": 5.47, "gap_type": "indirect, but nearly direct", "valence_top_at": "near k = (0.17, 0.17, −0.22)", "conduction_bottom_at": "Γ", "least_direct_gap_eV": 5.51, "least_direct_gap_at": "Γ", "numerical_error_eV": 0.07, "quasiparticle_weight_at_valence_top": 0.78, "quasiparticle_weight_at_conduction_bottom": 0.84, "gap_between_the_same_states_in_r²SCAN_eV": 3.47, "gap_between_the_same_states_with_bare_exchange_eV": 13.4, "band_gap_with_spin_orbit_eV": 5.47, "least_direct_gap_with_spin_orbit_eV": 5.51}, "ground_state": {"method": "r²SCAN", "program": "dft", "energy_above_hull_meV_per_atom": 0, "band_gap_eV": 3.47, "magnetic_order": "none"}, "notes_on_the_results": {"notes": ["Other k-points, in another valley or along a flat band, lie so near an edge in energy that whether the gap is direct is too close to tell.", "On 36 k-points, with the screening and the empty bands cut off at 100 eV, G₀W₀'s gap is an unconverged 5.22 eV. Extrapolating the mesh, from 18 and 36 points, changes that by −0.01 eV. Extrapolating the basis, by runs with harder PAW files and cutoffs of up to 260 eV on a coarser mesh, and by a remainder that is fitted to higher cutoffs in small cells, changes it by +0.26 eV. An edge lies between the mesh's points, where the correction is interpolated. The numerical error is about ±0.07 eV, mostly from the basis.", "Spin–orbit coupling changes r²SCAN's gap by under 0.02 eV."]}, "run_times": {"this_property": ["G₀W₀@r²SCAN quasiparticle energies with their ground state, 4 runs (16 atoms): from 44 s (4 k-points, 481 bands, 100 eV screening cutoff) to 6.3 min (18 k-points, 481 bands, 100 eV screening cutoff) on 4 vCPUs (Intel Xeon), summing to 12 min.", "G₀W₀@r²SCAN quasiparticle energies with their ground state, 2 runs (16 atoms): 2.9 min (4 k-points, 1,798 bands, 260 eV screening cutoff) and 4.7 min (36 k-points, 481 bands, 100 eV screening cutoff) on 16 vCPUs (AMD EPYC).", "r²SCAN single point with band energies, 2 runs (16 atoms, 60 k-points): 14 s (bands at 2 k-points) and 19 s (bands at 24 k-points) on 4 vCPUs (Intel Xeon).", "r²SCAN+SOC single point with band energies (16 atoms, 60 k-points, with a search for the band edges): 3.8 min on 16 vCPUs (AMD EPYC).", "Together these used 3.9 vCPU-hours."]}}